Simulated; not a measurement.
{"formula": "Gd3MnI3", "space_group": "P2_1/m", "property": "surface energy and work function", "of": {"face": "(1 0 0)", "termination": "I, with I at 0.81 Å and Gd at 1.59 Å beneath it as cut"}, "method": {"name": "r²SCAN+rVV10 on a slab", "program": "dft", "known_error": "In our r²SCAN tests on four faces of Fe and Ni, work functions were 0.25 to 1.0 eV too low, and Fe's mean surface energy matched measurement; other magnets' are untested."}, "notes": ["The slab was started in the crystal's magnetic order, and no other was tried at the face.", "The surface stress is rough: in our test on one face of a metal, it went from 0.8 to 1.9 N/m with the mesh and the thickness.", "The moments are sizes, for each element's outermost atoms, however deep those lie. Each is within a sphere whose radius is about 0.4 of its atom's shortest bond, so a change in that bond at the face changes the value by that alone.", "The cut breaks 7.7 Gd–I (3.36 Å) bonds per nm², for the two new faces together.", "The values leave out spin–orbit coupling.", "The remaining notes are on the crystal's structure and ground state.", "Without a U, r²SCAN+rVV10 can turn an insulating oxide or halide with moments into a metal.", "r²SCAN+rVV10 can give a metal moments that are too large, or that the real one lacks, and can choose the wrong order."], "caution": "Some of these results are doubtful; see the notes after them.", "values": {"surface_energy_J_per_m2": 0.24, "work_function_eV": 3.61, "tensile_surface_stress_averaged_over_directions_N_per_m": 0.1, "outer_atoms_move_out_from_slab_middle_A": {"I": 0.11}, "moment_within_spheres_of_topmost_atoms_μB": {"Gd": 7.36, "Mn": 3.42}, "their_moment_within_spheres_in_the_crystal_μB": {"Gd": 7.36, "Mn": 3.48}}, "structure": {"cell": {"a": 8.802, "b": 4.251, "c": 12.243, "beta": 95.32}, "sites": [["Gd", "2e", 0.0898, 0.25, 0.3198], ["Gd", "2e", 0.1648, 0.25, 0.857], ["Gd", "2e", 0.739, 0.25, 0.8949], ["Mn", "2e", 0.0293, 0.25, 0.0659], ["I", "2e", 0.1509, 0.25, 0.5993], ["I", "2e", 0.5578, 0.25, 0.1368], ["I", "2e", 0.6502, 0.25, 0.6341]], "relaxed_in": "r²SCAN+rVV10", "starting_structure": "a calculated one from the Open Quantum Materials Database", "slab": {"atoms": 56, "thickness_A": 17.5, "surface_cell": {"a": 4.25, "b": 24.49, "gamma": 90.0}}}, "ground_state": {"method": "r²SCAN+rVV10", "program": "dft", "energy_above_hull_meV_per_atom": 0, "magnetic_order": "antiferromagnetic", "kind_of_order_is_decided_in_this_method": false}, "notes_on_the_results": {"notes": ["The atoms of so soft a crystal can stay where the learned potential left them, with forces under the limit, so the outer atoms' moves are unsure.", "The slab is bare and stoichiometric. A learned potential (PET-OMat, with Tb for Gd) chose its cut and starting positions, from which r²SCAN+rVV10 relaxed it. A reconstruction may have been missed, and no other thickness was tried.", "The remaining notes are on the crystal's structure and ground state.", "The magnetic order is undecided, since the lowest states are too close to rank with confidence."]}, "run_times": {"this_property": ["The learned potential PET-OMat, first guess at the structure, which DFT may not use (28 atoms): 10 s on 4 vCPUs (Intel Xeon).", "The learned potential PET-OMat, screening and relaxations of candidate slabs, 3 runs (at most 96 atoms): from 62 s (1 face) to 6.6 min (12 faces) on 16 vCPUs (AMD EPYC), summing to 8.8 min.", "r²SCAN+rVV10 relaxation in a fixed cell, 3 runs (spin-polarised, cell with vacuum): from 63 s (28 atoms, 27 k-points, 4 steps) to 6.0 min (56 atoms, 18 k-points, 6 steps) on 16 vCPUs (Intel Xeon), summing to 13 min.", "r²SCAN+rVV10 single point, 6 runs (spin-polarised): from 2.4 min to 8.4 min (both of those: 28 atoms, 52 k-points, cell with vacuum) on 16 vCPUs (Intel Xeon), summing to 25 min.", "Together these used 12 vCPU-hours.", "These runs were for 3 cuts of its faces together."]}}